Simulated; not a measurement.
{"formula": "CaSe", "space_group": "Fm-3m", "property": "the electronic and static permittivities, Born charges and optical vibrations at Γ", "method": {"name": "the dielectric response, starting from the crystal as relaxed in BLYP", "program": "our DFT code", "run_in": "BLYP", "as_run": ["Our DFT code calculated the response to a field and the vibrations at Γ by perturbation theory in BLYP, for the relaxed crystal. The k-mesh may be coarse for the vibrations. It wasn't refined further, since a small error in their forces would change the static permittivity by under 4%."], "by_quantity": ["birefringence: BLYP, of the electrons alone, at long wavelengths; in size", "refractive index: BLYP, of the electrons alone, at long wavelengths"], "in_general": "Perturbation theory gives the electronic permittivity and, except in most magnets, the Born charges. Where it can't take the ground state's functional, another stands in. Harmonic vibrations give the ions' part. Against measurements, r²SCAN's electronic permittivity was typically 5% off (HSE06's 2%), at worst 31% high or 66% low, and the top frequency 3%. Across 120 crystals, r²SCAN's static permittivity was typically 4% off below 20, and 21% above. Our DFT code gives the electrons' response and force constants. A repeat uses VASP. Our own scripts take slopes where runs give only forces or Berry phases, impose symmetry and sum rules, find the modes, and apply Gonze and Lee's formulas."}, "notes": ["Our DFT code calculated the response to a field and the vibrations at Γ by perturbation theory in BLYP, for the relaxed crystal. The k-mesh may be coarse for the vibrations. It wasn't refined further, since a small error in their forces would change the static permittivity by under 4%."], "values": {"electronic_permittivity": 5.39, "static_permittivity": 13.6, "refractive_index": 2.321, "birefringence": 0, "lowest_optical_vibration_at_Γ_in_cm⁻¹": 154, "highest_vibration_at_Γ_without_the_longitudinal_shift_in_cm⁻¹": 154, "highest_vibration_at_Γ_with_the_longitudinal_shift_in_cm⁻¹": 246}, "structure": {"cell": {"a": 6.04}, "sites": [["Ca", "4a", 0, 0, 0], ["Se", "4b", 0.5, 0.5, 0.5]], "relaxed_in": "BLYP", "starting_structure": "a measured one from the Crystallography Open Database"}, "notes_on_the_results": {"notes": ["Electronic permittivity ε∞, with the ions held: 5.39. Well below the gap and above the vibrations, the mean gives a refractive index of 2.321.", "Born charges in e, as means over directions: Ca +2.42, Se −2.42.", "Static permittivity, with the ions free and the cell held: 13.6. The ions' part comes from the vibration at 154 cm⁻¹, whose kinetic energy is 66% Ca and 34% Se.", "Optical vibrations at Γ, without the longitudinal shift, in cm⁻¹: 154* (×3). Those marked * are infrared-active. With the field that a long polar wave brings, the highest frequency in any direction is 246 cm⁻¹."]}, "run_times": {"this_calculation": ["Our DFT code, BLYP DFPT Γ-point phonons, permittivity and Born charges with their ground state (2 atoms, 6×6×6 k-mesh, 6×6×6 k-mesh for the field's response in a reduced basis): 12 s on 4 vCPUs (Intel Xeon)."]}}